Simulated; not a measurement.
{"property": "capture of carriers at a defect's level", "host": "β-Ga₂O₃", "formula": "Ga2O3", "space_group": "C2/m", "defect": "C on a site of O next to Cl on a site of O", "symbol": "C_O–Cl_O", "level": "(+3/+2)", "lies_on": "site 1 of O's 3 kinds (3 Ga at a mean 1.91 Å in the crystal) and site 1 of O's 3 kinds (3 Ga at a mean 1.91 Å in the crystal)", "method": "Every value is calculated by DFT, and not measured, in our plane-wave PAW DFT code. Each is under its method's name: the screened hybrid HSE06; DD-r²SCAN, which is r²SCAN with a share of 1/ε∞ = 0.265 of unscreened exact exchange; the middle-range hybrid HISS; or plain r²SCAN, whose gap is too narrow. The cell has 170 sites, on r²SCAN's lattice, with one mean-value k-point and smooth cutoffs centred on 510 eV (HSE06 and HISS) and 540 eV (DD-r²SCAN and r²SCAN). Each charge's start came from a search of many sites, shapes and spins in r²SCAN and HSE06, on an earlier build. HSE06 relaxed those starts. To find two states that a downhill path joins, one charge's structure is then given the other charge and relaxed. Each method relaxed both states at those spins, and followed each along the line through the minima, with closed shells kept unpolarised. Lower electronic states were searched for at both minima's structures, and not at the other points. The points take a looser SCF tolerance than the default, which moved a test's energy by under 0.2 meV. Where the carrier leaves its orbital on the defect, the difference of the two curves is extended as a straight line. Levels have Kumagai and Oba's correction (Phys. Rev. B 89, 195205), and count from that method's own band edges. The ions beyond the cell are added, as a second vibration that a point charge displaces, to the relaxation energies, Huang–Rhys factors, light, barriers and cross-sections. Cross-sections follow Alkauskas, Yan and Van de Walle (Phys. Rev. B 90, 075202), on each method's anharmonic curves. All take HSE06's electron–phonon coupling with the bands within 26 meV of the edge, uncorrected for the cell's charge, and a point charge's Sommerfeld factor at HSE06's harmonic mean mass. That analysis is by our own code. There is no spin–orbit coupling, dispersion term, vibrational entropy or narrowing of the gap by vibrations.", "lab_check": {"result": "This kind missed most of the marks that were set before it was compared with measurements. Only its levels passed. The figures are HSE06's, mostly for Si, Ge and GaN, and no gate oxide or silicon nitride was checked.", "levels": "Passed in HSE06 and DD-r²SCAN, and missed in the other two. 55 of 57 were found, and missed by 0.13 eV on average (10% of the gap), and by up to 0.67. DD-r²SCAN's missed by 0.13, HISS's by 0.18 and r²SCAN's by 0.28. Differences within a host missed by 0.14 eV, which is 90% of their mean size, though those over 0.2 eV had the right sign in 93% of pairs. The only three in oxides (Ga₂O₃ and ZnO) were all about 0.4 eV too shallow (34 to 71% of their depth). HSE06's gaps of GaN and AlN are 8% too narrow, and the other hybrids' 5 to 16% too wide. Oxides' gaps may be further off.", "relaxation_energies": "Missed. 20 were too large by 0.17 eV on average (53% of the measured mean), as an offset and not a factor, and the other hybrids' were larger still. In GaN about 0.07 eV of that comes from how the measured ones are defined. Changes within a host were good to 28%, and those over 0.1 eV had the right sign in 96% of pairs. Ten phonon energies were 37% too low, largely as they leave out the ions beyond the cell.", "light": "Missed. All 16 energies were too low, by 0.45 eV on average (17%; DD-r²SCAN's missed by 12% and HISS's by 11%) and by up to 1.3 in ZnO, though changes over 0.2 eV within a host all had the right sign. Ten widths in GaN were within 11% on average, but their order was unreliable.", "cross_sections": "Missed badly. 30 of 44 got a value. The 16 that release under three times their relaxation energy were off by a median factor of 10, and by up to 10⁵. The other 14 were off by a median factor of about 6,000, and by up to 10¹⁰ or more, nearly all too low, as were all 7 at attractive centres.", "barriers": "Missed. The cross-sections' own had a value for only 11, which missed by 0.02 eV on average, or as much as their size. Of the 16 classical barriers on the curves, 8 were under 0.1 eV, and the rest were 0.12 to 2.3 eV. So a high barrier or a small cross-section here doesn't show that the real capture is slow."}, "known_error": "A random sample, of 69 levels of 25 defects, was repeated in HSE06 in a cell about twice as large, at one k-point. In gaps over 2 eV the levels moved by 0.3% of the gap on average, the relaxation energies by 1.5% of their mean and the barriers by 5% of theirs. In narrower gaps those were 1.3%, 7% and 27%, the last mostly in a few cases. Cross-sections typically moved under twofold, but at worst by over 10⁵ (in Ge). By the later, fuller set of those repeats, about one in nine distances between the minima, and one in seven Huang–Rhys factors, moved by 10% or more. Searching 26 crossings in all coordinates changed their barriers by about 20% of their mean, and lowered 5 by over 0.1 eV. In a small cell, VASP's HSE06 repeated 172 sums of the two relaxation energies to 0.3% of their mean in the wider gaps, and to 0.5% in the narrower. In one more it ended in another electronic state, and was 55% higher. A barrier that rests on an extended curve is rough. Searching 61 defects again, with three times the random moves, found a lower state at 7 of their 183 stable charges (4%).", "definitions": "Q is the mass-weighted distance along the straight line from the higher charge's minimum (x = 0) to the lower's (x = 1). A charge's relaxation energy is its energy at the other's structure above its own minimum. Its phonon energy is from the cell's curvature along Q about that minimum, and its Huang–Rhys factor counts the phonons in its relaxation. A barrier on the curves is the least classical energy at which the two states meet, with the carrier at its band's edge. Tunnelling or a crossing off the line can make a real activation energy far lower, and a repulsive centre's field adds to it. Marcus's is (released − λ)²/4λ, for the mean relaxation energy λ, where the two are within twofold. A capture is inverted if it releases more than the final charge's relaxation energy. Light's energies are vertical ones, between the level and that band's edge. They're given where they lie in the gap and both charges keep the carrier on the defect, and don't show that it glows. A width is at half height, for a Gaussian. It takes one vibration along the line for all those in the cell, and so is narrower than they would give wherever soft and stiff ones both take part. A cross-section is for direct capture by many phonons alone, into one final structure, and is the coefficient over √(3kT/m), with the density-of-states mass. It leaves out capture through excited or hydrogen-like states, other vibrations, Auger capture and light, so a real one can be far larger. The carrier is taken to be in its band, though many oxides trap holes by themselves. A host's atom between the sites, with an empty site beside it, has sometimes just swung aside by about 1 Å, with its bonds whole. A small v is a vacancy.", "notes_with_values_in_HSE06_unless_they_name_another_method": ["In this host HSE06 traps a hole with no defect, about 0.24 eV from its band's edge. So a defect binds one only by as much as its level is deeper than that.", "Some of these results are doubtful; see the notes after them."], "band_gap_eV": {"HSE06": 4.21, "DD-r²SCAN": 5.54, "HISS": 5.39, "r²SCAN": 3.02}, "level_above_valence_band_eV": {"HSE06": 2.6, "DD-r²SCAN": 3.25, "HISS": 3.28, "r²SCAN": 1.64}, "distance_between_the_minima_u½Å": {"HSE06": 2.95, "DD-r²SCAN": 2.84, "HISS": 2.86, "r²SCAN": 2.9}, "longest_move_of_an_atom_Å": {"HSE06": 0.19, "DD-r²SCAN": 0.16, "HISS": 0.17, "r²SCAN": 0.18}, "part_of_each_relaxation_energy_from_ions_beyond_the_cell_eV": 0.3, "states": [{"charge": 3, "net_spin_μB": 0, "structure_in_HSE06": "One O lies between the sites, with 1 C at 1.27 Å and 2 Ga at 1.99 to 2.48 Å. One C lies 0.92 Å from a 3-fold site of O, with 1 O at 1.27 Å and 2 Ga at 1.99 to 2.08 Å. One Cl lies 0.33 Å from a 3-fold site of O, with 3 Ga at 2.27 to 2.43 Å and 5 O at 2.78 to 2.94 Å. A 3-fold site of O is empty, 1.05 Å from the O, 2.23 Å from the C and 5.06 Å from the Cl.", "relaxation_energy_eV": {"HSE06": 1.39, "DD-r²SCAN": 1.46, "HISS": 1.49, "r²SCAN": 1.3}, "phonon_energy_meV": {"HSE06": 34, "DD-r²SCAN": 36, "HISS": 36, "r²SCAN": 33}, "Huang_Rhys_factor": {"HSE06": 36.0, "DD-r²SCAN": 36.0, "HISS": 36.0, "r²SCAN": 34.0}}, {"charge": 2, "net_spin_μB": 1, "structure_in_HSE06": "One O lies between the sites, with 1 C at 1.41 Å and 2 Ga at 1.90 to 2.25 Å. One C lies 0.76 Å from a 3-fold site of O, with 1 O at 1.41 Å and 2 Ga at 1.93 to 2.02 Å. One Cl lies 0.34 Å from a 3-fold site of O, with 3 Ga at 2.27 to 2.40 Å and 5 O at 2.81 to 2.90 Å. A 3-fold site of O is empty, 1.03 Å from the O, 2.35 Å from the C and 5.09 Å from the Cl.", "relaxation_energy_eV": {"HSE06": 1.29, "DD-r²SCAN": 1.37, "HISS": 1.4, "r²SCAN": 1.2}, "phonon_energy_meV": {"HSE06": 31, "DD-r²SCAN": 33, "HISS": 33, "r²SCAN": 30}, "Huang_Rhys_factor": {"HSE06": 36.0, "DD-r²SCAN": 36.0, "HISS": 37.0, "r²SCAN": 33.0}}], "electron_capture": {"reaction": "C_O–Cl_O(+3) + e⁻ → C_O–Cl_O(+2)", "centre": "attractive", "energy_released_eV": {"HSE06": 1.6, "DD-r²SCAN": 2.29, "HISS": 2.11, "r²SCAN": 1.39}, "barrier_rests_on_an_extended_curve_in": "HSE06 and r²SCAN", "barrier_on_the_curves_eV": {"HSE06": 0.02, "r²SCAN": 0.01}, "Marcus's_barrier_eV": {"HSE06": 0.01, "DD-r²SCAN": 0.13, "HISS": 0.08, "r²SCAN": 0.0}, "emitted_light_eV": {"HSE06": 0.31, "DD-r²SCAN": 0.92, "HISS": 0.72, "r²SCAN": 0.19}, "its_width_at_0_K_eV": {"DD-r²SCAN": 0.56, "HISS": 0.57}, "absorbed_light_that_frees_the_carrier_eV": {"HSE06": 3.0, "DD-r²SCAN": 3.75, "HISS": 3.6, "r²SCAN": 2.68}, "direct_multiphonon_cross_section_at_300_K_cm²": {"HSE06": 3.5e-14, "DD-r²SCAN": 6.5e-16, "HISS": 3.8e-15, "r²SCAN": 5.1e-14}, "its_range_among_the_hybrids_in_decades": 1.7, "in_HSE06": {"coupling_eV_per_u½Å": 0.016, "coupling_taken_at": "C_O–Cl_O(+2)", "Sommerfeld_factor_at_300_K": 23.0, "coefficient_at_300_K_cm³_per_s": 7.9e-07, "cross_section_cm²": {"150 K": 6.3e-14, "450 K": 2.5e-14}, "its_activation_energy_near_300_K_eV": -0.02}}, "hole_capture": {"reaction": "C_O–Cl_O(+2) + h⁺ → C_O–Cl_O(+3)", "centre": "repulsive", "energy_released_eV": {"HSE06": 2.6, "DD-r²SCAN": 3.25, "HISS": 3.28, "r²SCAN": 1.64}, "barrier_on_the_curves_eV": {"r²SCAN": 0.02}, "Marcus's_barrier_eV": {"HSE06": 0.3, "DD-r²SCAN": 0.59, "HISS": 0.59, "r²SCAN": 0.03}, "emitted_light_eV": {"HSE06": 1.21, "DD-r²SCAN": 1.79, "HISS": 1.79, "r²SCAN": 0.34}, "its_width_at_0_K_eV": {"HSE06": 0.57, "DD-r²SCAN": 0.59, "HISS": 0.6}, "absorbed_light_that_frees_the_carrier_eV": {"HSE06": 3.9, "DD-r²SCAN": 4.63, "HISS": 4.67, "r²SCAN": 2.83}, "doubts_on_the_cross_section": "A point charge overstates the repulsion of so heavy or weakly screened a carrier.", "direct_multiphonon_cross_section_at_300_K_cm²": {"HSE06": "under 1e-24", "DD-r²SCAN": "under 1e-24", "HISS": "under 1e-24", "r²SCAN": 3.6e-24}, "in_HSE06": {"coupling_eV_per_u½Å": 0.008, "coupling_taken_at": "C_O–Cl_O(+3)", "Sommerfeld_factor_at_300_K": 2.8e-09}}, "agreement_between_methods": {"the_level_lies": {"in the gap's upper half": "HSE06, DD-r²SCAN, HISS and r²SCAN"}, "the_lower_barrier_on_the_curves_is": {"the electron's": "HSE06, DD-r²SCAN and HISS", "neither, within 0.05 eV or both too high": "r²SCAN"}, "the_electron's_capture_is": {"inverted": "HSE06, DD-r²SCAN, HISS and r²SCAN"}, "the_hole's_capture_is": {"inverted": "HSE06, DD-r²SCAN, HISS and r²SCAN"}, "range_of_λ_among_the_hybrids_as_percent_of_its_mean": 7}, "atoms_in_HSE06": {"orbital_that_takes_the_carrier": "By Löwdin's projections at x = 0.5 and one k-point, which can make like atoms differ, it has 58% on C1 (mostly p) and 17% on O1 (mostly p), and 1% on the half of the atoms that is furthest from the defect.", "bonds_and_near_distances_that_change_most_Å_from_+3_to_+2": ["Ga4–O1 2.482 → 2.247", "O2–Ga9 2.284 → 2.131", "O1–C1 1.270 → 1.406", "Ga1–O1 1.991 → 1.904", "Ga7–O3 1.883 → 1.957", "Ga3–O4 2.124 → 2.197"], "columns": "atom | place at x = 0, in Å from the defect's middle | move to x = 1, in Å | moments at x = 0 and 1, in μB | Bader charges likewise", "nearest_atoms": ["O1 | 0.51 0.92 -0.03 | 0.05 -0.07 -0.05 | 0.00 0.15 | -1.27 -1.25", "C1 | -0.69 0.59 0.24 | -0.04 -0.17 0.06 | 0.00 0.53 | 0.20 -0.36", "Cl1 | -0.98 -2.99 0.42 | 0.01 -0.04 -0.02 | 0.00 0.02 | -0.64 -0.64", "Ga1 | 1.69 1.45 1.48 | -0.04 -0.03 -0.10 | 0.00 0.01 | 1.97 1.97", "Ga2 | -1.71 -0.02 -1.35 | -0.01 -0.01 0.07 | 0.00 0.05 | 1.80 1.78", "Ga3 | -1.58 1.59 1.83 | 0.05 -0.01 -0.09 | 0.00 0.04 | 1.92 1.89", "Ga4 | 1.55 -0.21 -1.98 | -0.08 0.03 0.12 | 0.00 0.00 | 2.03 2.04", "Ga5 | 1.56 3.15 -2.01 | -0.02 0.00 0.02 | 0.00 0.00 | 2.02 2.02", "Ga6 | -1.89 -3.07 -1.66 | -0.01 0.00 -0.01 | 0.00 0.00 | 1.94 1.93", "Ga7 | -1.73 -1.55 2.22 | 0.09 0.08 -0.13 | 0.00 0.06 | 1.97 1.95", "Ga8 | -1.64 -4.78 1.93 | -0.01 0.02 0.01 | 0.00 0.00 | 2.02 2.02", "O2 | 0.21 -1.43 2.40 | 0.07 -0.08 0.06 | 0.00 0.03 | -1.34 -1.34", "O3 | -1.78 -3.13 3.25 | 0.01 0.04 -0.06 | 0.00 0.00 | -1.34 -1.34", "O4 | -1.80 0.01 3.23 | 0.03 -0.02 0.01 | 0.00 0.00 | -1.34 -1.34", "Ga9 | 0.15 -3.11 3.94 | 0.00 0.04 -0.04 | 0.00 0.00 | 2.04 2.05"]}, "curves_in_HSE06": {"columns": "x | Q in u½Å | the cell's energy in eV above its own minimum, of C_O–Cl_O(+3) | of C_O–Cl_O(+2). Brackets mark a point that the curve leaves out, as one charge's electrons are changing their state there or before it, and a dash one that wasn't obtained.", "points": ["-1.41 | -4.15 | 2.606 | –", "-1.05 | -3.08 | 1.409 | –", "-0.70 | -2.06 | 0.610 | –", "-0.35 | -1.03 | 0.148 | (1.565)", "0.00 | 0.00 | 0.000 | 0.995", "0.25 | 0.74 | 0.073 | 0.561", "0.50 | 1.47 | 0.285 | 0.249", "0.75 | 2.21 | 0.628 | 0.062", "1.00 | 2.95 | 1.094 | 0.000", "1.38 | 4.06 | 2.006 | 0.140", "1.78 | 5.24 | 3.231 | 0.603", "2.18 | 6.43 | 4.656 | 1.409", "2.59 | 7.64 | (6.190) | 2.617"]}, "host_crystal": {"primitive_cell_Å": ["0.0000 3.0398 0.0000", "-1.3888 0.0000 5.6410", "6.1283 -1.5199 0.0022"], "supercell_matrix": [[-2, -2, -1], [-4, 1, 0], [1, -1, -2]], "nearest_image_Å": 12.6, "means_over_directions_in_r²SCAN": {"optical_permittivity": 3.78, "static_permittivity": 11.0, "mean_longitudinal_optical_phonon_meV": 80}, "masses_of_one_band_and_valley_in_HSE06": {"electron": {"density_of_states": 0.27, "harmonic_mean": 0.27}, "hole": {"density_of_states": 3.7, "harmonic_mean": 3.6}}}, "notes_on_the_results": {"notes_with_values_in_HSE06_unless_they_name_another_method": ["C_O–Cl_O(+3) is never the lowest charge (a negative U), by at least 0.06 eV: +5 and +1 are equal at 2.00 eV from the valence band's edge, though their lowest states and its own aren't all on one kind of site.", "This C_O–Cl_O(+2) lies 0.30 eV above the lowest that was found at that charge, which lies on site 1 of O's 3 kinds (3 Ga at a mean 1.91 Å in the crystal) and site 3 of O's 3 kinds (3 Ga at a mean 1.87 Å in the crystal). The level between the two charges' lowest states, which needs a change of site, is at 2.31 eV from the valence band's edge.", "C_O–Cl_O(+2) is never the lowest charge (a negative U), by at least 0.36 eV: +5 and +1 are equal at 2.00 eV from the valence band's edge, though their lowest states and its own aren't all on one kind of site.", "In the search for starts this pair at +3 and +2 lay above its separated parts at every Fermi level, so there it isn't bound, and would last only while they can't move."]}, "run_times": ["HSE06 relaxation and search for lower electronic states in our DFT code, 4 runs (170 atoms): 25 to 28 s each on one H100.", "HSE06 in our DFT code: both charges' relaxations, the points of both curves, and the searches for lower electronic states (170 atoms): 265 s on one H100.", "HSE06 relaxation of the perfect supercell, and band edges in the primitive cell, in our DFT code (170 atoms): 19 s on one H200.", "HSE06 electron–phonon couplings with the band edges in our DFT code (170 atoms): 167 s on one H100.", "DD-r²SCAN in our DFT code: both charges' relaxations, the points of both curves, and the searches for lower electronic states (170 atoms): 359 s on one H100.", "DD-r²SCAN relaxation of the perfect supercell, and band edges in the primitive cell, in our DFT code (170 atoms): 17 s on one H200.", "HISS in our DFT code: both charges' relaxations, the points of both curves, and the searches for lower electronic states (170 atoms): 297 s on one H100.", "HISS relaxation of the perfect supercell, and band edges in the primitive cell, in our DFT code (170 atoms): 51 s on one H200.", "r²SCAN in our DFT code: both charges' relaxations, the points of both curves, and the searches for lower electronic states (170 atoms): 1,370 s on 32 vCPUs (AMD EPYC 9755).", "r²SCAN relaxation of the perfect supercell, and band edges in the primitive cell, in our DFT code (170 atoms): 20 s on 32 vCPUs (AMD EPYC)."]}